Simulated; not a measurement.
{"material": "ZrB₁₂ on SiGe(110)", "family": "metallic compounds on silicon and germanium", "design": {"semiconductor": "SiGe", "face": "(110)", "contact": "ZrB12"}, "name": "ZrB₁₂ on SiGe(110)", "semiconductor": "SiGe", "semiconductor_face": "(110)", "contact": "ZrB12", "contact_structure": "relaxed from COD 8100741", "contact_space_group": "Fm-3m", "spin": "none, so any magnetic order is left out", "terminating_element": null, "segregated_element": null, "method": "Periodic cells of alternating semiconductor and contact, each with two interfaces and its own orientation of the contact, which takes the strain. The learned potential PET-MAD chose each cell's endings and arrangement. Our DFT code then relaxed all but the semiconductor's middle in r²SCAN (PAW, 480 eV). A barrier joins r²SCAN's Fermi level to the bulk's HSE06 band edges through the electrostatic potential in that middle, with spin–orbit coupling in the valence edge. It and the interface energy are means of the cell's two interfaces. The interface energy is against the bulk semiconductor and the strained contact, whose strain energy is the learned potential's, at the chemical potentials given, which are in the middle of any range that is left free, and against the pure element for any added atoms. That with no reservoir has each cell at the potentials that favour it least, of those that the two crystals allow. A relaxation has settled once its forces are under 0.12 eV/Å and the next step promises under 0.03 eV, or once they are under 0.35 eV/Å and two steps have gained under 0.03 eV.", "check_against_measurements": {"summary": "This method failed its comparison with measurements on such contacts. Against published barriers of 12 compound contacts on Si and Ge, half of them sputtered nitrides and most with one reading, it was 0.30 eV off (root mean square). The difference between two contacts was 0.36 eV off, which is worse than the 0.26 eV of predicting none, and had the right sign in only 7 of 18 pairs that differ by 0.2 eV or more. Three of the nitrides, including the worst miss, had an amorphous layer at the interface, which the calculation lacks, but it fails without them too. SiGe and interface energies are unchecked. So these values are this method's, and aren't known to be a real contact's.", "properties": {}}, "notes": ["every interface is clean and at 0 K; the search lets the outer 3 to 4 Å of each crystal mix, which for a reactive metal can take up most or all of the contact, as that may be only 11 Å thick", "the search is short and can miss the lowest arrangement, and the barriers have no image lowering or band bending", "the k-mesh is shifted to leave out the zone's centre, so states at a band's very edge aren't sampled; a negative barrier means that the Fermi level lies in the band, and its size is rough", "VASP supplied the band edges' small steps from the k-mesh to the true extrema, and the spin–orbit shift", "SiGe is an ordered crystal, which stands for the alloy with equal parts"], "caution": "Some of these results are doubtful; see the notes after them.", "electron_barrier_eV": 0.71, "hole_barrier_eV": 0.32, "hse06_band_gap_eV": 1.03, "interface_energy_J_per_m2": 1.49, "interface_energy_with_no_reservoir_J_per_m2": 1.5, "values_are": "means over the cells", "cells_without_a_result": 0, "barrier_standard_error_eV": 0.11, "barrier_standard_error_is": "from the difference between a cell's two interfaces", "chemical_potentials_against_the_elements_eV": {"Si": 0.01, "Ge": 0.01, "Zr": -1.56, "B": -0.12}, "cells": [{"contact_face": "(100)", "contact_strains_percent": [6.1, 0.0], "area_angstrom2": 87.0, "formula": "B141Ge52Si52Zr12", "electron_barrier_eV": 0.8, "hole_barrier_eV": 0.23, "interface_energy_J_per_m2": 1.39, "k_mesh": [6, 2, 1], "largest_force_eV_per_angstrom": 0.13, "relaxation_settled": false, "thickest_mixed_layer_angstrom": 0.0, "contact_atoms": 153, "contact_atoms_over_3.6_angstrom_from_the_semiconductors": 102, "structure_from_the_learned_potential": {"lattice_angstrom": [[0.0, 5.545, 0.0], [-15.682, 0.0, 0.0], [-5.576, 2.654, 40.248]], "species": ["B", "B", "B", "B", "B", "B", "B", "B", "B", "B", "B", "B", "Zr", "Zr", "Zr", "B", "B", "B", "B", "B", "B", "B", "B", "B", "B", "B", "B", "B", "B", "B", "B", "B", "B", "B", "B", "B", "B", "B", "Si", "Ge", "Ge", "Si", "Si", "Si", "Ge", "Ge", "Ge", "Si", "Si", "Ge", "Ge", "Ge", "Si", "Si", "Si", "Si", "Si", "Si", "Ge", "Ge", "Ge", "Ge", "Si", "Si", "Si", "Si", "Ge", "Ge", "Ge", "Ge", "Si", "Si", "Si", "Si", "Ge", "Ge", "Ge", "Ge", "Si", "Si", "Si", "Si", "Ge", "Ge", "Ge", "Ge", "Si", "Si", "Si", "Si", "Ge", "Ge", "Ge", "Ge", "Si", "Si", "Si", "Si", "Ge", "Ge", "Ge", "Ge", "Si", "Si", "Si", "Si", "Ge", "Ge", "Ge", "Ge", "Si", "Si", "Si", "Si", "Ge", "Ge", "Ge", "Ge", "Ge", "Ge", "Ge", "Ge", "Si", "Si", "Si", "Si", "Si", "Ge", "Si", "Ge", "Si", "Ge", "Si", "Ge", "Ge", "Ge", "Si", "Si", "Ge", "Si", "Ge", "Si", "B", "B", "B", "B", "B", "B", "B", "B", "B", "B", "B", "B", "B", "B", "B", "B", "B", "B", "B", "B", "B", "B", "Zr", "Zr", "Zr", "B", "B", "B", "B", "B", "B", "B", "B", "B", "B", "B", "B", "B", "B", "B", "B", "B", "B", "B", "B", "B", "B", "B", "B", "B", "B", "B", "B", "B", "B", "Zr", "Zr", "Zr", "B", "B", "B", "B", "B", "B", "B", "B", "B", "B", "B", "B", "B", "B", "B", "B", "B", "B", "B", "B", "B", "B", "B", "B", "B", "B", "B", "B", "B", "B", "B", "B", "B", "B", "B", "B", "Zr", "Zr", "Zr", "B", "B", "B", "B", "B", "B", "B", "B", "B", "B", "B", "B", "B", "B", "B", "B", "B", "B"], "cartesian_positions_angstrom": [[-14.567, 1.66, -16.079], [-12.855, 1.657, -16.07], [-7.597, 5.417, -15.998], [-4.131, 5.42, -16.005], [-9.368, 1.833, -15.857], [-2.362, 1.837, -15.872], [-7.544, 1.705, -15.798], [-4.183, 1.706, -15.805], [-9.407, 5.482, -15.782], [-2.319, 5.486, -15.79], [-14.628, 5.336, -15.752], [-12.787, 5.326, -15.732], [-5.862, 3.573, -14.956], [-10.922, 3.608, -14.817], [-0.789, 3.608, -14.838], [-13.72, 2.402, -14.734], [-13.722, 4.177, -14.661], [-8.35, 4.533, -14.656], [-3.374, 4.536, -14.663], [-8.408, 2.74, -14.619], [-3.315, 2.74, -14.626], [-4.996, 0.462, -14.612], [-6.731, 0.46, -14.604], [-10.415, 1.097, -14.587], [-1.318, 1.108, -14.595], [-12.214, 1.106, -14.555], [-15.203, 1.113, -14.562], [-2.185, 5.446, -13.861], [-9.539, 5.44, -13.846], [-12.819, 5.234, -13.599], [-14.605, 5.237, -13.591], [-4.344, 1.759, -13.59], [-7.383, 1.757, -13.583], [-13.711, 1.235, -13.362], [-9.142, 1.585, -13.304], [-2.587, 1.582, -13.307], [-7.939, 0.121, -13.247], [-3.784, 0.121, -13.253], [-5.868, 2.572, -12.146], [-15.548, 4.126, -11.926], [-11.881, 4.12, -11.928], [-9.709, 2.811, -11.792], [-2.031, 2.808, -11.79], [-13.717, 2.5, -11.762], [-3.96, 4.317, -11.674], [-7.77, 4.314, -11.67], [-5.87, 1.465, -9.906], [-11.738, 5.483, -9.901], [-0.01, 5.483, -9.897], [-9.819, 1.412, -9.825], [-1.924, 1.412, -9.821], [-13.714, 1.283, -9.757], [-3.932, 0.077, -9.724], [-7.813, 0.078, -9.722], [-5.876, 2.824, -7.908], [-13.717, 2.737, -7.854], [-9.801, 2.764, -7.843], [-1.951, 2.766, -7.842], [-11.754, 4.136, -7.891], [-15.677, 4.136, -7.889], [-7.844, 4.184, -7.813], [-3.905, 4.185, -7.812], [-11.764, -0.015, -5.908], [-7.835, 0.015, -5.862], [-3.922, 0.015, -5.862], [0.008, -0.015, -5.908], [-13.717, 1.382, -5.877], [-9.805, 1.383, -5.88], [-5.877, 1.414, -5.924], [-1.949, 1.383, -5.879], [-9.802, 2.772, -3.921], [-5.881, 2.772, -3.921], [-1.96, 2.772, -3.921], [-13.722, 2.772, -3.921], [-11.762, 4.158, -3.921], [-7.841, 4.158, -3.921], [-3.921, 4.158, -3.921], [0.0, 4.158, -3.921], [-7.841, 0.0, -1.96], [-3.921, 0.0, -1.96], [0.0, 0.0, -1.96], [-11.762, 0.0, -1.96], [-9.802, 1.386, -1.96], [-5.881, 1.386, -1.96], [-1.96, 1.386, -1.96], [-13.722, 1.386, -1.96], [-5.881, 2.772, 0.0], [-1.96, 2.772, 0.0], [-13.722, 2.772, 0.0], [-9.802, 2.772, 0.0], [-7.841, 4.158, 0.0], [-3.921, 4.158, 0.0], [0.0, 4.158, 0.0], [-11.762, 4.158, 0.0], [-3.921, 0.0, 1.96], [0.0, 0.0, 1.96], [-11.762, 0.0, 1.96], [-7.841, 0.0, 1.96], [-5.881, 1.386, 1.96], [-1.96, 1.386, 1.96], [-13.722, 1.386, 1.96], [-9.802, 1.386, 1.96], [-1.96, 2.772, 3.921], [-13.722, 2.772, 3.921], [-9.802, 2.772, 3.921], [-5.881, 2.772, 3.921], [-3.921, 4.158, 3.921], [0.0, 4.158, 3.921], [-11.762, 4.158, 3.921], [-7.841, 4.158, 3.921], [-0.003, 0.006, 5.877], [-11.771, 0.015, 5.862], [-7.843, -0.007, 5.891], [-3.924, -0.026, 5.916], [-1.967, 1.38, 5.88], [-13.728, 1.409, 5.916], [-9.802, 1.389, 5.887], [-5.878, 1.374, 5.869], [-11.761, 4.196, 7.822], [-15.693, 4.186, 7.847], [-7.852, 4.142, 7.855], [-3.924, 4.103, 7.891], [-9.805, 2.782, 7.85], [-5.896, 2.726, 7.843], [-1.961, 2.739, 7.859], [-13.731, 2.822, 7.89], [-11.762, 0.133, 9.704], [-5.902, 1.242, 9.722], [-15.646, 5.579, 9.809], [-2.002, 1.34, 9.817], [-7.892, 5.469, 9.86], [-9.774, 1.449, 9.844], [-3.942, 5.432, 9.906], [-13.713, 1.494, 9.903], [-11.679, 4.466, 11.685], [-15.666, 4.188, 11.75], [-5.99, 2.425, 11.738], [-1.984, 2.718, 11.776], [-7.779, 4.051, 11.839], [-9.915, 2.844, 11.834], [-4.154, 4.059, 11.94], [-13.491, 2.831, 11.976], [-0.394, 5.541, 13.298], [-1.596, 1.437, 13.298], [-11.532, 0.25, 13.315], [-6.124, 1.151, 13.329], [-10.637, 1.811, 13.425], [-7.019, 5.132, 13.494], [-12.41, 1.781, 13.523], [-5.252, 5.172, 13.561], [-15.623, 1.624, 13.845], [-2.033, 5.345, 13.873], [-7.914, 0.728, 14.514], [-9.721, 0.728, 14.511], [-4.684, 1.04, 14.558], [-12.975, 0.37, 14.537], [-14.779, 0.387, 14.588], [-2.888, 1.025, 14.602], [-11.509, 2.836, 14.612], [-6.128, 4.103, 14.634], [-1.015, 2.613, 14.664], [-0.936, 4.375, 14.675], [-11.588, 4.6, 14.661], [-6.076, 2.345, 14.683], [-3.52, 3.489, 14.894], [-14.113, 3.481, 14.877], [-8.857, 3.456, 14.872], [-5.284, 5.251, 15.777], [-15.743, 1.579, 15.788], [-1.905, 5.394, 15.798], [-12.37, 1.7, 15.757], [-7.096, 5.216, 15.762], [-10.569, 1.72, 15.786], [-10.496, 5.366, 15.862], [-7.151, 1.573, 15.896], [-1.912, 1.718, 15.93], [-0.051, 5.263, 15.942], [-12.255, 5.399, 16.03], [-5.397, 1.553, 16.057], [-14.939, 4.386, 17.128], [-9.705, 4.416, 17.046], [-4.456, 4.395, 17.035], [-13.134, 4.446, 17.152], [-7.935, 4.382, 17.007], [-2.705, 4.44, 17.042], [-14.949, 2.525, 17.03], [-9.729, 2.559, 17.019], [-4.515, 2.508, 17.18], [-13.195, 2.566, 17.01], [-7.956, 2.52, 17.068], [-2.718, 2.586, 17.125], [-0.155, 3.416, 18.308], [-10.604, 3.42, 18.277], [-5.376, 3.58, 18.312], [-12.277, 3.378, 18.292], [-7.052, 3.531, 18.277], [-1.828, 3.523, 18.329], [-11.427, 0.934, 18.254], [-6.247, 0.438, 18.277], [-0.956, 0.956, 18.29], [-14.075, 5.397, 18.319], [-8.82, 5.359, 18.266], [-3.563, 5.34, 18.333], [-14.056, 1.611, 18.297], [-8.86, 1.585, 18.276], [-3.558, 1.562, 18.343], [-13.175, 2.544, 19.563], [-7.931, 2.542, 19.492], [-2.696, 2.542, 19.548], [-14.939, 2.555, 19.564], [-9.708, 2.542, 19.547], [-4.492, 2.548, 19.499], [-13.158, 4.401, 19.484], [-7.953, 4.407, 19.527], [-2.73, 4.375, 19.632], [-14.949, 4.41, 19.518], [-9.719, 4.394, 19.494], [-4.489, 4.409, 19.599], [-12.339, 1.624, 20.721], [-7.098, 1.615, 20.652], [-1.848, 1.633, 20.71], [-10.546, 1.63, 20.714], [-5.334, 1.645, 20.675], [-0.09, 1.624, 20.711], [-12.322, 5.311, 20.646], [-7.114, 5.32, 20.693], [-1.895, 5.296, 20.804], [-10.558, 5.314, 20.65], [-5.325, 5.316, 20.779], [-0.105, 5.325, 20.682], [-13.216, 0.599, 21.921], [-7.997, 0.723, 21.928], [-2.76, 0.803, 21.971], [-9.665, 0.615, 21.915], [-4.444, 0.81, 21.956], [-14.885, 0.684, 21.946], [-8.847, 3.707, 21.93], [-3.579, 3.199, 21.949], [-14.035, 3.678, 21.959], [-11.443, 2.607, 21.903], [-6.253, 2.572, 21.946], [-0.95, 2.574, 21.977], [-11.442, 4.365, 21.918], [-6.286, 4.342, 21.93], [-0.906, 4.344, 21.946], [-10.558, 5.284, 23.191], [-5.336, 5.285, 23.086], [-0.076, 5.347, 23.182], [-12.32, 5.283, 23.198], [-7.126, 5.353, 23.16], [-1.867, 5.275, 23.095], [-10.537, 1.617, 23.085], [-5.359, 1.611, 23.238], [-0.086, 1.641, 23.231], [-12.346, 1.616, 23.086], [-7.108, 1.649, 23.219], [-1.84, 1.6, 23.259]]}, "structure_relaxed_in_r2scan": {"lattice_angstrom": [[0.0, 5.545, 0.0], [-15.682, 0.0, 0.0], [-5.483, 2.678, 40.142]], "species": ["B", "B", "B", "B", "B", "B", "B", "B", "B", "B", "B", "B", "Zr", "Zr", "Zr", "B", "B", "B", "B", "B", "B", "B", "B", "B", "B", "B", "B", "B", "B", "B", "B", "B", "B", "B", "B", "B", "B", "B", "Si", "Ge", "Ge", "Si", "Si", "Si", "Ge", "Ge", "Ge", "Si", "Si", "Ge", "Ge", "Ge", "Si", "Si", "Si", "Si", "Si", "Si", "Ge", "Ge", "Ge", "Ge", "Si", "Si", "Si", "Si", "Ge", "Ge", "Ge", "Ge", "Si", "Si", "Si", "Si", "Ge", "Ge", "Ge", "Ge", "Si", "Si", "Si", "Si", "Ge", "Ge", "Ge", "Ge", "Si", "Si", "Si", "Si", "Ge", "Ge", "Ge", "Ge", "Si", "Si", "Si", "Si", "Ge", "Ge", "Ge", "Ge", "Si", "Si", "Si", "Si", "Ge", "Ge", "Ge", "Ge", "Si", "Si", "Si", "Si", "Ge", "Ge", "Ge", "Ge", "Ge", "Ge", "Ge", "Ge", "Si", "Si", "Si", "Si", "Si", "Ge", "Si", "Ge", "Si", "Ge", "Si", "Ge", "Ge", "Ge", "Si", "Si", "Ge", "Si", "Ge", "Si", "B", "B", "B", "B", "B", "B", "B", "B", "B", "B", "B", "B", "B", "B", "B", "B", "B", "B", "B", "B", "B", "B", "Zr", "Zr", "Zr", "B", "B", "B", "B", "B", "B", "B", "B", "B", "B", "B", "B", "B", "B", "B", "B", "B", "B", "B", "B", "B", "B", "B", "B", "B", "B", "B", "B", "B", "B", "Zr", "Zr", "Zr", "B", "B", "B", "B", "B", "B", "B", "B", "B", "B", "B", "B", "B", "B", "B", "B", "B", "B", "B", "B", "B", "B", "B", "B", "B", "B", "B", "B", "B", "B", "B", "B", "B", "B", "B", "B", "Zr", "Zr", "Zr", "B", "B", "B", "B", "B", "B", "B", "B", "B", "B", "B", "B", "B", "B", "B", "B", "B", "B"], "cartesian_positions_angstrom": [[-14.63, 1.575, -16.05], [-12.934, 1.541, -16.084], [-7.615, 5.388, -15.948], [-4.159, 5.473, -15.983], [-9.436, 1.83, -15.815], [-2.435, 1.846, -15.755], [-7.604, 1.687, -15.806], [-4.256, 1.717, -15.766], [-9.441, 5.467, -15.744], [-2.375, 5.481, -15.682], [-14.701, 5.259, -15.658], [-12.814, 5.228, -15.636], [-6.046, 3.557, -14.875], [-10.803, 3.587, -14.654], [-0.963, 3.635, -14.649], [-13.756, 2.324, -14.73], [-13.768, 4.103, -14.665], [-8.413, 4.519, -14.624], [-3.504, 4.596, -14.604], [-8.409, 2.738, -14.608], [-3.487, 2.768, -14.574], [-5.026, 0.446, -14.566], [-6.719, 0.484, -14.587], [-10.482, 1.074, -14.56], [-1.362, 1.075, -14.552], [-12.268, 1.072, -14.556], [-15.256, 1.071, -14.533], [-2.245, 5.435, -13.77], [-9.569, 5.441, -13.788], [-12.859, 5.183, -13.616], [-14.65, 5.179, -13.587], [-4.406, 1.773, -13.501], [-7.414, 1.762, -13.57], [-13.754, 1.19, -13.348], [-9.197, 1.63, -13.332], [-2.623, 1.634, -13.316], [-7.924, 0.119, -13.233], [-3.87, 0.146, -13.178], [-5.847, 2.602, -12.042], [-15.549, 4.084, -11.882], [-11.919, 4.083, -11.911], [-9.709, 2.857, -11.79], [-2.069, 2.874, -11.781], [-13.734, 2.464, -11.743], [-4.038, 4.334, -11.604], [-7.747, 4.322, -11.653], [-5.876, 1.474, -9.84], [-11.752, 5.474, -9.889], [-0.015, 5.477, -9.871], [-9.826, 1.408, -9.84], [-1.931, 1.419, -9.828], [-13.723, 1.279, -9.724], [-3.943, 0.087, -9.664], [-7.8, 0.069, -9.696], [-5.881, 2.845, -7.865], [-13.721, 2.746, -7.836], [-9.808, 2.75, -7.841], [-1.949, 2.76, -7.833], [-11.753, 4.131, -7.882], [-15.686, 4.134, -7.868], [-7.865, 4.179, -7.794], [-3.896, 4.179, -7.78], [-11.765, -0.015, -5.906], [-7.844, 0.014, -5.854], [-3.917, 0.016, -5.848], [0.008, -0.011, -5.899], [-13.719, 1.381, -5.871], [-9.808, 1.38, -5.874], [-5.881, 1.404, -5.912], [-1.951, 1.38, -5.873], [-9.802, 2.772, -3.921], [-5.881, 2.772, -3.921], [-1.96, 2.772, -3.921], [-13.722, 2.772, -3.921], [-11.762, 4.158, -3.921], [-7.841, 4.158, -3.921], [-3.921, 4.158, -3.921], [0.0, 4.158, -3.921], [-7.841, 0.0, -1.96], [-3.921, 0.0, -1.96], [0.0, 0.0, -1.96], [-11.762, 0.0, -1.96], [-9.802, 1.386, -1.96], [-5.881, 1.386, -1.96], [-1.96, 1.386, -1.96], [-13.722, 1.386, -1.96], [-5.881, 2.772, 0.0], [-1.96, 2.772, 0.0], [-13.722, 2.772, 0.0], [-9.802, 2.772, 0.0], [-7.841, 4.158, 0.0], [-3.921, 4.158, 0.0], [0.0, 4.158, 0.0], [-11.762, 4.158, 0.0], [-3.921, 0.0, 1.96], [0.0, 0.0, 1.96], [-11.762, 0.0, 1.96], [-7.841, 0.0, 1.96], [-5.881, 1.386, 1.96], [-1.96, 1.386, 1.96], [-13.722, 1.386, 1.96], [-9.802, 1.386, 1.96], [-1.96, 2.772, 3.921], [-13.722, 2.772, 3.921], [-9.802, 2.772, 3.921], [-5.881, 2.772, 3.921], [-3.921, 4.158, 3.921], [0.0, 4.158, 3.921], [-11.762, 4.158, 3.921], [-7.841, 4.158, 3.921], [-0.002, 0.008, 5.872], [-11.768, 0.015, 5.852], [-7.835, 0.001, 5.88], [-3.916, -0.02, 5.91], [-1.959, 1.383, 5.88], [-13.727, 1.407, 5.912], [-9.802, 1.382, 5.874], [-5.873, 1.375, 5.863], [-11.753, 4.19, 7.801], [-15.694, 4.201, 7.847], [-7.845, 4.148, 7.834], [-3.911, 4.106, 7.881], [-9.791, 2.791, 7.814], [-5.888, 2.743, 7.819], [-1.95, 2.739, 7.857], [-13.731, 2.838, 7.871], [-11.749, 0.144, 9.658], [-5.899, 1.256, 9.69], [-15.626, 5.591, 9.814], [-2.006, 1.352, 9.832], [-7.877, 5.47, 9.836], [-9.761, 1.456, 9.8], [-3.946, 5.438, 9.884], [-13.696, 1.513, 9.878], [-11.67, 4.491, 11.644], [-15.642, 4.196, 11.76], [-5.982, 2.425, 11.71], [-1.975, 2.739, 11.795], [-7.773, 4.035, 11.817], [-9.909, 2.868, 11.77], [-4.153, 4.049, 11.912], [-13.464, 2.858, 11.944], [-0.334, 5.516, 13.337], [-1.618, 1.474, 13.334], [-11.522, 0.28, 13.275], [-6.087, 1.124, 13.287], [-10.623, 1.839, 13.37], [-7.012, 5.117, 13.48], [-12.396, 1.81, 13.528], [-5.224, 5.152, 13.568], [-15.605, 1.643, 13.822], [-2.018, 5.339, 13.841], [-7.916, 0.726, 14.467], [-9.717, 0.748, 14.46], [-4.676, 1.027, 14.53], [-12.949, 0.399, 14.499], [-14.722, 0.424, 14.574], [-2.906, 1.005, 14.58], [-11.477, 2.863, 14.582], [-6.1, 4.071, 14.607], [-0.978, 2.628, 14.667], [-0.945, 4.369, 14.672], [-11.564, 4.633, 14.636], [-6.038, 2.312, 14.646], [-3.309, 3.466, 14.756], [-14.307, 3.514, 14.745], [-8.915, 3.446, 14.814], [-5.241, 5.2, 15.659], [-15.727, 1.602, 15.78], [-1.898, 5.386, 15.775], [-12.383, 1.753, 15.638], [-7.076, 5.217, 15.684], [-10.566, 1.718, 15.76], [-10.463, 5.389, 15.804], [-7.165, 1.574, 15.81], [-1.923, 1.73, 15.91], [-0.02, 5.281, 15.922], [-12.206, 5.482, 15.989], [-5.433, 1.461, 16.023], [-14.921, 4.438, 17.129], [-9.695, 4.435, 17.003], [-4.41, 4.318, 16.917], [-13.088, 4.493, 17.097], [-7.924, 4.377, 16.912], [-2.679, 4.432, 17.001], [-14.952, 2.558, 17.004], [-9.728, 2.537, 16.981], [-4.541, 2.448, 17.142], [-13.215, 2.652, 16.88], [-7.949, 2.538, 16.979], [-2.722, 2.569, 17.111], [-0.165, 3.441, 18.261], [-10.623, 3.429, 18.219], [-5.369, 3.609, 18.249], [-12.281, 3.353, 18.223], [-7.026, 3.542, 18.21], [-1.83, 3.574, 18.299], [-11.204, 0.782, 18.199], [-6.328, 0.672, 18.39], [-0.972, 0.764, 18.082], [-13.986, 5.444, 18.262], [-8.764, 5.353, 18.204], [-3.615, 5.276, 18.294], [-13.953, 1.69, 18.224], [-8.8, 1.599, 18.223], [-3.582, 1.53, 18.295], [-13.173, 2.604, 19.548], [-7.917, 2.563, 19.453], [-2.69, 2.502, 19.474], [-14.915, 2.59, 19.489], [-9.705, 2.541, 19.463], [-4.522, 2.522, 19.43], [-13.12, 4.438, 19.414], [-7.934, 4.414, 19.47], [-2.745, 4.347, 19.627], [-14.951, 4.467, 19.396], [-9.714, 4.409, 19.415], [-4.497, 4.385, 19.587], [-12.333, 1.661, 20.69], [-7.106, 1.628, 20.632], [-1.825, 1.603, 20.634], [-10.514, 1.64, 20.66], [-5.34, 1.648, 20.642], [-0.078, 1.62, 20.602], [-12.291, 5.34, 20.59], [-7.116, 5.331, 20.649], [-1.922, 5.247, 20.857], [-10.526, 5.337, 20.589], [-5.315, 5.301, 20.798], [-0.106, 5.347, 20.585], [-13.224, 0.629, 21.851], [-7.983, 0.733, 21.91], [-2.741, 0.847, 21.935], [-9.622, 0.635, 21.867], [-4.426, 0.836, 21.922], [-14.881, 0.718, 21.863], [-8.859, 3.556, 21.729], [-3.716, 3.317, 21.811], [-13.905, 3.495, 22.032], [-11.389, 2.612, 21.842], [-6.262, 2.553, 21.928], [-0.903, 2.525, 21.911], [-11.387, 4.393, 21.856], [-6.356, 4.36, 21.915], [-0.805, 4.331, 21.869], [-10.551, 5.332, 23.146], [-5.297, 5.243, 22.986], [-0.064, 5.366, 23.128], [-12.308, 5.284, 23.101], [-7.101, 5.388, 23.186], [-1.882, 5.191, 22.924], [-10.491, 1.651, 23.036], [-5.359, 1.593, 23.225], [-0.032, 1.641, 23.179], [-12.306, 1.629, 23.006], [-7.104, 1.657, 23.224], [-1.763, 1.543, 23.238]]}}, {"contact_face": "(100)", "contact_strains_percent": [6.1, 0.0], "area_angstrom2": 87.0, "formula": "B144Ge50Si50Zr12", "electron_barrier_eV": 0.62, "hole_barrier_eV": 0.41, "interface_energy_J_per_m2": 1.58, "rough_electron_barriers_at_the_semiconductors_upper_and_lower_faces_from_the_field_in_its_middle_eV": [0.41, 0.83], "k_mesh": [4, 2, 1], "largest_force_eV_per_angstrom": 0.115, "relaxation_settled": true, "thickest_mixed_layer_angstrom": 0.0, "contact_atoms": 156, "contact_atoms_over_3.6_angstrom_from_the_semiconductors": 103, "structure_from_the_learned_potential": {"lattice_angstrom": [[-7.841, 0.0, 0.0], [-3.921, -11.089, 0.0], [1.966, 4.682, 39.311]], "species": ["B", "B", "B", "B", "B", "B", "B", "B", "B", "B", "B", "B", "Zr", "Zr", "Zr", "B", "B", "B", "B", "B", "B", "B", "B", "B", "B", "B", "B", "B", "B", "B", "B", "B", "B", "B", "B", "B", "B", "B", "B", "Si", "Si", "Ge", "Ge", "Si", "Ge", "Si", "Ge", "Ge", "Si", "Ge", "Si", "Si", "Ge", "Si", "Ge", "Si", "Si", "Ge", "Ge", "Si", "Si", "Si", "Si", "Ge", "Ge", "Ge", "Ge", "Si", "Si", "Si", "Si", "Ge", "Ge", "Ge", "Ge", "Si", "Si", "Si", "Si", "Ge", "Ge", "Ge", "Ge", "Si", "Si", "Si", "Si", "Ge", "Ge", "Ge", "Ge", "Si", "Si", "Si", "Si", "Ge", "Ge", "Ge", "Ge", "Si", "Si", "Si", "Si", "Ge", "Ge", "Ge", "Ge", "Si", "Si", "Si", "Si", "Ge", "Ge", "Ge", "Ge", "Ge", "Ge", "Si", "Si", "Ge", "Ge", "Si", "Si", "Si", "Si", "Ge", "Ge", "Si", "Ge", "Ge", "Si", "Ge", "Si", "Ge", "Si", "Ge", "Si", "Si", "Ge", "B", "B", "B", "B", "B", "B", "B", "B", "B", "B", "B", "B", "B", "B", "B", "B", "B", "B", "B", "B", "B", "B", "B", "B", "Zr", "Zr", "Zr", "B", "B", "B", "B", "B", "B", "B", "B", "B", "B", "B", "B", "B", "B", "B", "B", "B", "B", "B", "B", "B", "B", "B", "B", "B", "B", "B", "B", "B", "B", "B", "B", "B", "B", "B", "B", "Zr", "Zr", "Zr", "B", "B", "B", "B", "B", "B", "B", "B", "B", "B", "B", "B", "B", "B", "B", "B", "B", "B", "B", "B", "B", "B", "B", "B", "B", "B", "B", "B", "B", "B", "B", "B", "B", "B", "B", "B", "Zr", "Zr", "Zr", "B", "B", "B", "B", "B", "B", "B", "B", "B", "B", "B", "B"], "cartesian_positions_angstrom": [[-5.562, -0.24, -15.178], [-4.311, -3.894, -15.036], [-2.91, -2.72, -14.962], [-6.8, -8.833, -14.89], [-6.947, -6.471, -14.885], [-0.362, -0.289, -14.887], [-6.88, -1.478, -14.943], [-1.593, -3.911, -14.909], [-2.972, -5.158, -14.762], [-5.544, -7.616, -14.715], [-10.762, -10.057, -14.723], [-8.303, -7.685, -14.511], [-6.786, -3.859, -13.993], [-2.911, -0.362, -14.009], [-3.23, -7.536, -13.864], [-4.279, -2.606, -13.87], [-5.449, -1.364, -13.871], [-4.499, -5.045, -13.748], [-9.172, -10.401, -13.75], [-5.829, -6.205, -13.579], [-7.827, -9.169, -13.543], [-8.204, -1.476, -13.552], [-1.583, -2.746, -13.542], [-4.337, -10.278, -13.51], [-9.376, -4.957, -13.485], [-5.643, -9.003, -13.468], [-8.02, -6.211, -13.443], [-10.572, -9.955, -12.794], [-3.136, -5.277, -12.729], [-6.714, -1.736, -12.655], [-8.296, -7.792, -12.578], [-3.08, -2.431, -12.619], [-5.456, -7.492, -12.463], [-4.119, -3.812, -12.503], [-5.738, -0.353, -12.432], [-2.278, -3.863, -12.122], [-7.532, -0.294, -12.112], [-6.715, -8.556, -12.005], [-7.015, -6.736, -11.978], [-9.891, -8.467, -11.532], [-5.6, -3.012, -11.4], [-3.791, -6.854, -11.346], [-4.151, -1.094, -11.312], [-7.612, -5.77, -10.114], [-6.071, -9.515, -10.092], [-4.074, -10.962, -10.135], [-1.756, -4.281, -10.102], [-9.917, -9.721, -9.548], [-3.785, -5.463, -9.499], [-5.873, -4.286, -9.492], [-7.855, -10.927, -9.422], [-1.881, -2.85, -8.047], [-7.905, -1.293, -8.051], [-5.881, -8.309, -7.959], [-7.828, -6.939, -7.957], [-5.948, -2.696, -7.765], [-9.806, -8.277, -7.707], [-3.864, -1.478, -7.741], [-3.921, -6.946, -7.675], [-7.846, -5.572, -5.941], [-3.933, -5.481, -5.823], [-3.876, -0.019, -5.849], [-0.017, -0.018, -5.957], [-9.783, -9.75, -5.839], [-5.869, -9.678, -5.939], [-5.926, -4.136, -5.85], [-1.93, -4.136, -5.955], [-5.881, -2.772, -3.921], [-1.96, -2.772, -3.921], [-5.881, -8.317, -3.921], [-9.802, -8.317, -3.921], [-7.841, -6.931, -3.921], [-3.921, -6.931, -3.921], [-3.921, -1.386, -3.921], [-7.841, -1.386, -3.921], [-3.921, 0.0, -1.96], [0.0, 0.0, -1.96], [-3.921, -5.545, -1.96], [-7.841, -5.545, -1.96], [-5.881, -4.158, -1.96], [-1.96, -4.158, -1.96], [-5.881, -9.703, -1.96], [-9.802, -9.703, -1.96], [-5.881, -8.317, 0.0], [-9.802, -8.317, 0.0], [-1.96, -2.772, 0.0], [-5.881, -2.772, 0.0], [-3.921, -1.386, 0.0], [-7.841, -1.386, 0.0], [-3.921, -6.931, 0.0], [-7.841, -6.931, 0.0], [-3.921, -5.545, 1.96], [-7.841, -5.545, 1.96], [0.0, 0.0, 1.96], [-3.921, 0.0, 1.96], [-5.881, -9.703, 1.96], [-9.802, -9.703, 1.96], [-1.96, -4.158, 1.96], [-5.881, -4.158, 1.96], [-1.96, -2.772, 3.921], [-5.881, -2.772, 3.921], [-9.802, -8.317, 3.921], [-5.881, -8.317, 3.921], [-3.921, -6.931, 3.921], [-7.841, -6.931, 3.921], [-7.841, -1.386, 3.921], [-3.921, -1.386, 3.921], [0.001, -0.013, 5.944], [-3.926, 0.01, 5.848], [-7.832, -5.562, 5.909], [-3.939, -5.533, 5.86], [-1.942, -4.171, 5.861], [-5.898, -4.15, 5.902], [-9.805, -9.711, 5.853], [-5.891, -9.692, 5.933], [-3.918, -1.435, 7.739], [-3.97, -6.982, 7.76], [-1.917, -2.721, 7.764], [-9.817, -8.286, 7.766], [-7.885, -6.888, 7.932], [-7.772, -1.371, 7.981], [-5.855, -2.821, 7.918], [-5.956, -8.328, 7.952], [-3.897, -5.618, 9.686], [-4.016, -0.103, 9.677], [-2.034, -4.085, 9.691], [-9.698, -9.623, 9.701], [-7.892, -5.43, 9.898], [-5.936, -9.823, 9.883], [-5.857, -4.246, 9.883], [-11.686, -11.0, 9.983], [-3.273, -6.916, 11.536], [-2.597, -2.748, 11.542], [-4.549, -1.436, 11.613], [-9.189, -8.26, 11.639], [-7.856, -6.225, 12.175], [-5.884, -3.462, 12.174], [-5.82, -9.483, 12.307], [-0.101, -0.062, 12.441], [-1.655, -3.04, 13.194], [-4.186, -6.529, 13.234], [-4.783, -0.163, 13.216], [-8.917, -9.429, 13.238], [-7.653, -3.107, 13.277], [-6.057, -6.484, 13.359], [-5.078, -5.056, 13.48], [-5.134, -7.954, 13.506], [-7.362, -10.208, 13.556], [-8.635, -4.503, 13.586], [-0.738, -1.616, 13.711], [-10.256, -10.498, 13.694], [-3.612, -5.336, 14.57], [-2.327, -1.91, 14.547], [-2.284, -4.167, 14.575], [-3.616, -7.8, 14.576], [-3.667, -0.64, 14.567], [-10.067, -8.967, 14.587], [-5.84, -0.785, 14.626], [-7.175, -2.058, 14.677], [-7.72, -8.913, 14.668], [-6.408, -7.729, 14.715], [-7.378, -4.086, 14.783], [-6.221, -5.314, 14.793], [-5.074, -10.063, 14.875], [-8.782, -6.59, 15.007], [-4.832, -3.068, 15.035], [-10.241, -10.413, 15.637], [-0.903, -1.654, 15.684], [-7.451, -10.323, 15.778], [-4.928, -7.805, 15.904], [-3.55, -6.593, 15.878], [-8.795, -4.188, 15.935], [-2.252, -2.983, 15.922], [-4.868, -5.403, 15.971], [-8.874, -9.178, 15.97], [-4.816, -0.444, 15.987], [-6.256, -6.576, 16.012], [-7.48, -2.969, 16.113], [-6.22, -10.308, 17.04], [-10.132, -6.654, 17.095], [-6.177, -2.957, 17.221], [-11.482, -10.359, 16.912], [-7.551, -6.643, 17.123], [-3.519, -2.949, 17.111], [-0.983, -0.5, 16.984], [-8.822, -7.956, 17.182], [-4.851, -4.209, 17.18], [-4.898, -9.038, 17.106], [-8.812, -5.39, 17.15], [-4.837, -1.67, 17.183], [-6.243, -9.06, 18.326], [-2.275, -5.383, 18.367], [-6.171, -1.604, 18.361], [-2.251, -0.526, 18.296], [-10.169, -7.945, 18.332], [-6.164, -4.303, 18.398], [-3.523, -9.175, 18.263], [-7.476, -5.426, 18.413], [-3.502, -1.705, 18.374], [-7.474, -0.465, 18.274], [-7.472, -7.86, 18.392], [-3.509, -4.193, 18.376], [-9.066, -2.992, 18.43], [-8.506, -10.39, 18.39], [-4.568, -6.588, 18.28], [-4.87, -9.073, 19.491], [-8.829, -5.414, 19.639], [-4.865, -1.734, 19.589], [-0.966, -0.496, 19.568], [-8.833, -7.931, 19.558], [-4.849, -4.176, 19.594], [-11.448, -10.352, 19.587], [-7.556, -6.655, 19.724], [-3.528, -2.952, 19.636], [-6.201, -10.337, 19.569], [-10.135, -6.676, 19.573], [-6.23, -2.949, 19.553], [-10.168, -10.402, 20.723], [-6.271, -6.614, 20.888], [-2.276, -2.945, 20.813], [-7.494, -10.37, 20.712], [-3.551, -6.642, 20.718], [-7.547, -2.948, 20.677], [-4.881, -0.518, 20.751], [-4.874, -7.844, 20.672], [-8.815, -4.206, 20.837], [-8.832, -9.162, 20.717], [-4.853, -5.418, 20.733], [-0.968, -1.695, 20.791], [-10.152, -9.117, 21.945], [-6.115, -5.208, 21.975], [-2.29, -1.653, 22.041], [-6.233, -0.598, 21.976], [-6.135, -8.033, 21.926], [-2.286, -4.216, 22.06], [-7.494, -9.094, 21.94], [-3.529, -5.395, 21.981], [-7.443, -1.838, 22.062], [-3.58, -0.527, 21.981], [-3.55, -7.918, 21.935], [-7.392, -4.03, 22.068], [-4.572, -2.99, 21.97], [-4.643, -10.274, 21.946], [-9.124, -6.738, 21.955], [-8.843, -9.101, 23.165], [-4.842, -5.356, 23.194], [-0.973, -1.682, 23.301], [-4.921, -0.583, 23.184], [-4.856, -7.914, 23.157], [-8.845, -4.199, 23.314], [-7.567, -10.355, 23.191], [-3.555, -6.66, 23.214], [-7.576, -2.97, 23.486], [-10.144, -10.381, 23.203], [-6.219, -6.632, 23.012], [-2.335, -2.923, 23.306]]}, "structure_relaxed_in_r2scan": {"lattice_angstrom": [[-7.841, 0.0, 0.0], [-3.921, -11.089, 0.0], [1.996, 4.7, 39.287]], "species": ["B", "B", "B", "B", "B", "B", "B", "B", "B", "B", "B", "B", "Zr", "Zr", "Zr", "B", "B", "B", "B", "B", "B", "B", "B", "B", "B", "B", "B", "B", "B", "B", "B", "B", "B", "B", "B", "B", "B", "B", "B", "Si", "Si", "Ge", "Ge", "Si", "Ge", "Si", "Ge", "Ge", "Si", "Ge", "Si", "Si", "Ge", "Si", "Ge", "Si", "Si", "Ge", "Ge", "Si", "Si", "Si", "Si", "Ge", "Ge", "Ge", "Ge", "Si", "Si", "Si", "Si", "Ge", "Ge", "Ge", "Ge", "Si", "Si", "Si", "Si", "Ge", "Ge", "Ge", "Ge", "Si", "Si", "Si", "Si", "Ge", "Ge", "Ge", "Ge", "Si", "Si", "Si", "Si", "Ge", "Ge", "Ge", "Ge", "Si", "Si", "Si", "Si", "Ge", "Ge", "Ge", "Ge", "Si", "Si", "Si", "Si", "Ge", "Ge", "Ge", "Ge", "Ge", "Ge", "Si", "Si", "Ge", "Ge", "Si", "Si", "Si", "Si", "Ge", "Ge", "Si", "Ge", "Ge", "Si", "Ge", "Si", "Ge", "Si", "Ge", "Si", "Si", "Ge", "B", "B", "B", "B", "B", "B", "B", "B", "B", "B", "B", "B", "B", "B", "B", "B", "B", "B", "B", "B", "B", "B", "B", "B", "Zr", "Zr", "Zr", "B", "B", "B", "B", "B", "B", "B", "B", "B", "B", "B", "B", "B", "B", "B", "B", "B", "B", "B", "B", "B", "B", "B", "B", "B", "B", "B", "B", "B", "B", "B", "B", "B", "B", "B", "B", "Zr", "Zr", "Zr", "B", "B", "B", "B", "B", "B", "B", "B", "B", "B", "B", "B", "B", "B", "B", "B", "B", "B", "B", "B", "B", "B", "B", "B", "B", "B", "B", "B", "B", "B", "B", "B", "B", "B", "B", "B", "Zr", "Zr", "Zr", "B", "B", "B", "B", "B", "B", "B", "B", "B", "B", "B", "B"], "cartesian_positions_angstrom": [[-5.596, -0.208, -15.202], [-4.336, -3.869, -14.942], [-2.89, -2.716, -14.979], [-6.791, -8.905, -14.876], [-6.94, -6.439, -14.841], [-0.391, -0.286, -14.894], [-6.896, -1.489, -14.882], [-1.569, -3.914, -14.863], [-2.967, -5.118, -14.843], [-5.561, -7.66, -14.744], [-10.782, -10.048, -14.716], [-8.263, -7.715, -14.536], [-6.875, -3.988, -13.954], [-2.855, -0.365, -13.976], [-3.16, -7.419, -13.836], [-4.24, -2.518, -13.874], [-5.415, -1.276, -13.888], [-4.441, -5.14, -13.767], [-9.184, -10.416, -13.763], [-5.741, -6.259, -13.607], [-7.835, -9.193, -13.548], [-8.238, -1.425, -13.532], [-1.611, -2.689, -13.546], [-4.359, -10.314, -13.497], [-9.449, -5.071, -13.518], [-5.674, -9.048, -13.44], [-8.122, -6.269, -13.452], [-10.592, -9.955, -12.797], [-3.164, -5.272, -12.635], [-6.707, -1.732, -12.75], [-8.314, -7.826, -12.578], [-3.104, -2.426, -12.583], [-5.463, -7.51, -12.443], [-4.159, -3.814, -12.581], [-5.739, -0.346, -12.422], [-2.284, -3.858, -12.126], [-7.539, -0.313, -12.114], [-6.739, -8.581, -11.995], [-7.041, -6.737, -11.992], [-9.917, -8.488, -11.522], [-5.641, -3.021, -11.459], [-3.812, -6.88, -11.3], [-4.166, -1.106, -11.291], [-7.615, -5.778, -10.111], [-6.09, -9.53, -10.074], [-4.091, -10.993, -10.124], [-1.75, -4.269, -10.094], [-9.94, -9.74, -9.531], [-3.782, -5.453, -9.483], [-5.881, -4.277, -9.525], [-7.873, -10.944, -9.399], [-1.868, -2.858, -8.02], [-7.905, -1.295, -8.031], [-5.884, -8.315, -7.947], [-7.831, -6.949, -7.953], [-5.945, -2.704, -7.775], [-9.816, -8.277, -7.702], [-3.86, -1.497, -7.726], [-3.934, -6.939, -7.668], [-7.847, -5.573, -5.939], [-3.94, -5.482, -5.816], [-3.876, -0.026, -5.844], [-0.014, -0.01, -5.945], [-9.782, -9.749, -5.837], [-5.871, -9.685, -5.934], [-5.933, -4.134, -5.854], [-1.933, -4.147, -5.94], [-5.881, -2.772, -3.921], [-1.96, -2.772, -3.921], [-5.881, -8.317, -3.921], [-9.802, -8.317, -3.921], [-7.841, -6.931, -3.921], [-3.921, -6.931, -3.921], [-3.921, -1.386, -3.921], [-7.841, -1.386, -3.921], [-3.921, 0.0, -1.96], [0.0, 0.0, -1.96], [-3.921, -5.545, -1.96], [-7.841, -5.545, -1.96], [-5.881, -4.158, -1.96], [-1.96, -4.158, -1.96], [-5.881, -9.703, -1.96], [-9.802, -9.703, -1.96], [-5.881, -8.317, 0.0], [-9.802, -8.317, 0.0], [-1.96, -2.772, 0.0], [-5.881, -2.772, 0.0], [-3.921, -1.386, 0.0], [-7.841, -1.386, 0.0], [-3.921, -6.931, 0.0], [-7.841, -6.931, 0.0], [-3.921, -5.545, 1.96], [-7.841, -5.545, 1.96], [0.0, 0.0, 1.96], [-3.921, 0.0, 1.96], [-5.881, -9.703, 1.96], [-9.802, -9.703, 1.96], [-1.96, -4.158, 1.96], [-5.881, -4.158, 1.96], [-1.96, -2.772, 3.921], [-5.881, -2.772, 3.921], [-9.802, -8.317, 3.921], [-5.881, -8.317, 3.921], [-3.921, -6.931, 3.921], [-7.841, -6.931, 3.921], [-7.841, -1.386, 3.921], [-3.921, -1.386, 3.921], [0.008, -0.012, 5.94], [-3.924, 0.01, 5.847], [-7.83, -5.554, 5.9], [-3.939, -5.534, 5.858], [-1.94, -4.168, 5.864], [-5.895, -4.155, 5.89], [-9.802, -9.709, 5.856], [-5.887, -9.698, 5.924], [-3.912, -1.43, 7.734], [-3.966, -6.985, 7.756], [-1.913, -2.723, 7.772], [-9.807, -8.283, 7.764], [-7.882, -6.881, 7.915], [-7.755, -1.368, 7.976], [-5.842, -2.817, 7.885], [-5.961, -8.328, 7.932], [-3.891, -5.608, 9.669], [-4.045, -0.123, 9.682], [-2.024, -4.095, 9.699], [-9.673, -9.582, 9.724], [-7.874, -5.43, 9.874], [-5.956, -9.834, 9.867], [-5.85, -4.228, 9.85], [-11.679, -10.975, 9.968], [-3.244, -6.901, 11.541], [-2.58, -2.738, 11.561], [-4.54, -1.434, 11.639], [-9.142, -8.222, 11.675], [-7.813, -6.162, 12.181], [-5.884, -3.467, 12.152], [-5.779, -9.469, 12.275], [-0.083, -0.061, 12.424], [-1.649, -3.03, 13.219], [-4.13, -6.497, 13.25], [-4.757, -0.174, 13.256], [-8.888, -9.399, 13.279], [-7.622, -3.101, 13.282], [-6.037, -6.449, 13.372], [-5.036, -5.022, 13.452], [-5.095, -7.919, 13.443], [-7.335, -10.186, 13.541], [-8.612, -4.493, 13.572], [-0.712, -1.612, 13.696], [-10.238, -10.5, 13.688], [-3.584, -5.296, 14.578], [-2.281, -1.852, 14.56], [-2.229, -4.188, 14.578], [-3.637, -7.83, 14.578], [-3.564, -0.586, 14.569], [-10.127, -8.983, 14.592], [-5.875, -0.779, 14.651], [-7.156, -2.048, 14.698], [-7.616, -8.908, 14.685], [-6.326, -7.758, 14.718], [-7.353, -4.06, 14.786], [-6.168, -5.248, 14.778], [-5.037, -10.033, 14.841], [-8.824, -6.63, 14.991], [-4.751, -3.049, 14.989], [-10.195, -10.405, 15.667], [-0.885, -1.67, 15.716], [-7.434, -10.314, 15.811], [-4.904, -7.798, 15.907], [-3.532, -6.581, 15.863], [-8.772, -4.165, 15.956], [-2.254, -2.968, 15.898], [-4.828, -5.349, 15.956], [-8.849, -9.136, 15.926], [-4.784, -0.456, 15.96], [-6.212, -6.542, 15.963], [-7.457, -2.962, 16.12], [-6.188, -10.297, 17.041], [-10.12, -6.647, 17.075], [-6.206, -2.946, 17.275], [-11.432, -10.342, 16.926], [-7.524, -6.634, 17.058], [-3.501, -2.929, 17.1], [-0.954, -0.486, 16.985], [-8.805, -7.932, 17.151], [-4.825, -4.181, 17.178], [-4.865, -9.023, 17.108], [-8.791, -5.387, 17.136], [-4.81, -1.659, 17.177], [-6.219, -9.041, 18.317], [-2.256, -5.363, 18.353], [-6.143, -1.553, 18.336], [-2.219, -0.517, 18.288], [-10.139, -7.929, 18.326], [-6.138, -4.329, 18.383], [-3.486, -9.169, 18.281], [-7.419, -5.493, 18.395], [-3.47, -1.684, 18.366], [-7.454, -0.426, 18.272], [-7.428, -7.8, 18.378], [-3.483, -4.176, 18.364], [-9.022, -2.981, 18.336], [-8.738, -10.349, 18.369], [-4.644, -6.568, 18.19], [-4.855, -9.056, 19.497], [-8.816, -5.406, 19.626], [-4.848, -1.743, 19.573], [-0.949, -0.469, 19.575], [-8.823, -7.9, 19.558], [-4.83, -4.136, 19.586], [-11.418, -10.338, 19.606], [-7.531, -6.64, 19.729], [-3.507, -2.935, 19.628], [-6.186, -10.315, 19.554], [-10.135, -6.658, 19.559], [-6.272, -2.935, 19.427], [-10.132, -10.401, 20.732], [-6.275, -6.59, 20.908], [-2.269, -2.932, 20.795], [-7.482, -10.36, 20.681], [-3.544, -6.621, 20.691], [-7.524, -2.927, 20.618], [-4.861, -0.528, 20.729], [-4.867, -7.834, 20.672], [-8.799, -4.176, 20.808], [-8.818, -9.147, 20.702], [-4.828, -5.384, 20.717], [-0.95, -1.688, 20.771], [-10.119, -9.09, 21.943], [-6.09, -5.178, 21.953], [-2.268, -1.654, 22.019], [-6.188, -0.613, 21.964], [-6.144, -8.015, 21.914], [-2.247, -4.202, 22.049], [-7.491, -9.097, 21.944], [-3.501, -5.381, 21.962], [-7.346, -1.91, 22.028], [-3.552, -0.496, 21.968], [-3.526, -7.91, 21.913], [-7.331, -3.939, 22.032], [-4.574, -2.96, 22.077], [-4.841, -10.225, 21.961], [-9.069, -6.722, 21.961], [-8.829, -9.099, 23.193], [-4.817, -5.38, 23.176], [-0.936, -1.65, 23.239], [-4.886, -0.566, 23.19], [-4.843, -7.896, 23.126], [-8.821, -4.164, 23.302], [-7.532, -10.334, 23.203], [-3.528, -6.653, 23.182], [-7.518, -2.952, 23.47], [-10.13, -10.383, 23.178], [-6.249, -6.606, 22.947], [-2.315, -2.91, 23.308]]}}], "notes_on_the_results": {"notes": ["the relaxation of cell 1 stopped before it had settled, so those values aren't a fully relaxed interface's"]}, "run_times": ["structure search with the learned potential PET-MAD, 3 runs (121 to 257 atoms): 649 to 1,071 s each on 16 vCPUs (Intel Xeon).", "r²SCAN relaxation in our DFT code, 2 runs (256 to 257 atoms): 591 to 1,408 s each on 16 vCPUs (AMD EPYC, Intel Xeon).", "r²SCAN single point in our DFT code (257 atoms): 1,326 s on 16 vCPUs (AMD EPYC).", "r²SCAN single point in our DFT code (256 atoms): 150 s on 16 vCPUs (AMD EPYC)."]}